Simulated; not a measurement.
{"material": "ZrO2 with La on 6.25% of the cation sites and Nb on 6.25% of the cation sites, as a (001) film at 0% biaxial strain", "series": ["Fluorite oxides with 2 La on cation sites and 2 Nb on cation sites, in a cell of 32 formula units, as a (001) film at 0% strain: the host changes", "ZrO2 with 2 X on cation sites and 2 Nb on cation sites, in a cell of 32 formula units, as a (001) film at 0% strain: the element X changes", "ZrO2 with 2 La on cation sites and 2 Nb on cation sites, in a cell of 32 formula units, as a (001) film: the strain changes"], "method": "Plane-wave PAW DFT in our DFT code, with static nuclei, in a neutral periodic cell of 32 formula units, Zr28La2Nb2O64. Structures were searched with the learned potential PET-MAD, which also proposed the steps, and relaxed on r²SCAN+rVV10's forces at the k-point (¼, ¼, ¼). Values in r²SCAN, PBEsol and LDA are each relaxed again in that functional, on its own lattice, and HSE06's are single points on the r²SCAN+rVV10 structures. Energies, gaps and charges are taken on four k-points that include Γ, after a search for lower electronic states, which also tries spin in the main method, and in the others if the gap is narrow. A gap is between the last filled and the first empty level there, a defect's included. The smooth cutoff is centred at 570 eV, or 510 eV in HSE06. The film is a bulk cell with no surfaces, whose plane is held at this strain from the same composition's stress-free polar phase (positive is tensile). It can stretch and shear out of that plane. The polar phase's long axis is a, its polar and spacer layers alternate along b, and its polar axis is c. Space groups are those of the pure oxides. The starting state was tested for a plateau by relaxing its atoms further, towards 0.001 eV/Å, and then its cell if they moved, and any fall of over 0.5 meV per formula unit was kept. The reversed states and any minimum on a route weren't tested so. The cations are in one fixed quasi-random arrangement. Coordinations are Hoppe's effective ones, with their weighted bond lengths. The dopants' and vacancies' sites aren't searched again in the reversed state, so it can differ in energy. Uniform reversal is a climbing elastic band on which the rows of anions along c are held in step, as is the ions' net shift along a and b. The atoms are otherwise free. A barrier is its top over the starting state. That top wasn't tested for a second unstable direction, so a lower way may lie beside it. The polarisation is half the charge that a reversal moves along c, by Berry phases. Those phases, and the images' and the reversed state's energies, are at (¼, ¼, ¼). The steepest slope is the field along c at which the band's own path would run downhill throughout. Nothing is relaxed in a field, so it only estimates the intrinsic coercive field. Real films switch by nuclei and moving walls, at lower fields. The free path holds no atoms, and its barrier depends on the cell's size. It was searched with PET-MAD, on which its way between the saddles rests. The other methods have only the saddle that is highest in the main one.", "known_errors": ["The checks against measurements give mean differences, for r²SCAN+rVV10 unless another method is named. Our marks were set beforehand. A value's is in brackets, and changes between compositions or stresses have to be within 50% of their size, with 80% going the right way.", "The polarisation by the tetragonal route, against spontaneous ones inferred from Y-doped HfO2 films: 12% off on 3 values (mark 20%). This met our marks.", "That polarisation, against √3 times the remanent one of (111) HfO2 films with Ce, Y or Zr: 2.1 times as large on 5 values (mark 20%); the changes are 46% off; 2 of 2 go the right way. This missed our marks. A remanent value counts only the part of a film that is polar and switches.", "The steepest slope of a uniform reversal's energy against its polarisation, on the route where it's least, against the coercive fields along c of (111) HfO2 films with Ce, Y or Zr: 7.7 times as large on 5 values (mark 50%). This missed our marks. Films switch by nuclei and moving walls.", "Barriers have no measured values. Other dopants weren't checked, nor the effects of vacancies or strain.", "VASP's r²SCAN+rVV10 differs by 4% on 22 barriers (of 74 meV per formula unit on average).", "In undoped crystals, on 24 barriers (of 106 meV per formula unit on average), the differences from the RPA are 5% for r²SCAN+rVV10, 7% for r²SCAN, 5% for PBEsol, 9% for LDA and 12% for HSE06.", "The free path is searched twice, the second time harder, and the lower sound one is kept. ", "Our DFT code warns that the Berry phases' mesh is coarse, but 2×2×4 k-points changed 15 polarisations by 0.3% at most.", "Another quasi-random arrangement of the dopants changed 48 uniform barriers by 11% on average, and 37 meV per formula unit at most."], "starting_state": {"r²SCAN+rVV10": {"a_b_c_A": [5.293, 5.097, 5.117], "angles_deg": [89.5, 89.7, 90.0], "volume_per_cation_site_A3": 34.52, "by_element": {"La": {"coordination": 6.9, "bond_A": 2.377, "bader_charge_e": 2.15}, "Zr": {"coordination": 6.7, "bond_A": 2.147, "bader_charge_e": 2.69}, "Nb": {"coordination": 6.3, "bond_A": 2.039, "bader_charge_e": 2.87}, "O": {"coordination": 3.3, "bond_A": 2.143, "bader_charge_e": -1.33}}, "mean_anion_shifts_from_fluorite_A": {"tetragonal_along_a": 0.355, "polar_along_c": 0.277, "antipolar_along_c": 0.267}, "mean_stress_in_the_plane_GPa": 0.0}, "gap_eV": {"r²SCAN+rVV10": 3.54, "HSE06": 4.63}}, "uniform_reversal": {"by the tetragonal structure": {"motion": "The threefold oxygens go back through their fluorite sites, and the same layers end polar.", "barrier_meV_per_formula_unit": {"r²SCAN+rVV10": 24.0, "r²SCAN": 23.5, "PBEsol": 23.5, "LDA": 21.2, "HSE06": 21.3}, "polarisation_uC_per_cm2": {"r²SCAN+rVV10": 50.8, "r²SCAN": 48.4, "PBEsol": 51.4, "LDA": 53.5}, "steepest_slope_as_a_field_there_and_back_MV_per_cm": {"r²SCAN+rVV10": [7.0, 6.9], "r²SCAN": [6.9, 6.2], "PBEsol": [7.0, 6.9], "LDA": [6.6, 7.1]}, "reversed_state's_energy_meV_per_formula_unit": {"r²SCAN+rVV10": -6.1, "r²SCAN": -6.1, "PBEsol": -5.8, "LDA": -6.1}, "r²SCAN+rVV10": {"tetragonal_minimum": "yes", "anions'_mean_travel_against_the_cations_A": 0.553, "effective_charge_of_an_anion_over_that_travel_e": -1.98, "images": {"charge_switched_uC_per_cm2": [0.0, 7.2, 15.6, 25.7, 33.6, 42.1, 50.1, 63.1, 75.2, 81.9, 88.4, 95.0, 101.6], "energy_meV_per_formula_unit": [0.0, 5.6, 17.8, 23.9, 20.2, 11.6, 6.3, 12.9, 19.0, 15.9, 8.1, -6.1], "largest_force_left_eV_per_A": 0.04}}, "top": {"r²SCAN+rVV10": {"a_b_c_A": [5.293, 5.097, 5.128], "angles_deg": [89.4, 88.9, 90.0], "volume_per_cation_site_A3": 34.58, "by_element": {"La": {"coordination": 7.5, "bond_A": 2.402, "bader_charge_e": 2.15}, "Zr": {"coordination": 6.3, "bond_A": 2.138, "bader_charge_e": 2.69}, "Nb": {"coordination": 4.8, "bond_A": 1.958, "bader_charge_e": 2.85}, "O": {"coordination": 3.1, "bond_A": 2.132, "bader_charge_e": -1.33}}, "mean_anion_shifts_from_fluorite_A": {"tetragonal_along_a": 0.312, "polar_along_c": 0.13, "antipolar_along_c": 0.107}, "mean_stress_in_the_plane_GPa": -0.7}, "gap_eV": {"r²SCAN+rVV10": 3.75, "HSE06": 4.85}}}, "with the layers changing roles": {"motion": "The spacer layers turn polar as the polar ones turn into spacers. Halfway is the Pbcn structure, or the tetragonal one where the antipolar shift vanishes.", "barrier_meV_per_formula_unit": {"r²SCAN+rVV10": 23.4, "PBEsol": 22.9, "LDA": 22.0, "HSE06": 21.2}, "polarisation_uC_per_cm2": {"r²SCAN+rVV10": 51.2, "r²SCAN": 48.8, "PBEsol": 51.8, "LDA": 53.9}, "steepest_slope_as_a_field_there_and_back_MV_per_cm": {"r²SCAN+rVV10": [6.4, 7.1], "PBEsol": [6.2, 6.8], "LDA": [6.4, 7.3]}, "reversed_state's_energy_meV_per_formula_unit": {"r²SCAN+rVV10": -3.3, "r²SCAN": -3.2, "PBEsol": -3.0, "LDA": -2.9}, "no_field": "In r²SCAN the band takes another way, or is too irregular for one.", "antipolar_shift_near_halfway_A": {"r²SCAN+rVV10": 0.01, "r²SCAN": 0.01, "PBEsol": 0.01, "LDA": 0.01}, "r²SCAN+rVV10": {"anions'_mean_travel_against_the_cations_A": 0.557, "effective_charge_of_an_anion_over_that_travel_e": -1.98, "images": {"charge_switched_uC_per_cm2": [0.0, 12.3, 27.2, 33.4, 39.5, 45.5, 50.5, 55.2, 61.6, 68.3, 75.0, 90.3, 102.5], "energy_meV_per_formula_unit": [0.0, 12.4, 23.3, 21.9, 18.5, 15.0, 13.5, 14.4, 17.5, 21.2, 22.9, 10.6, -3.3], "largest_force_left_eV_per_A": 0.04}}, "top": {"r²SCAN+rVV10": {"a_b_c_A": [5.293, 5.097, 5.124], "angles_deg": [89.6, 88.7, 90.0], "volume_per_cation_site_A3": 34.55, "by_element": {"La": {"coordination": 7.5, "bond_A": 2.403, "bader_charge_e": 2.15}, "Zr": {"coordination": 6.4, "bond_A": 2.139, "bader_charge_e": 2.69}, "Nb": {"coordination": 5.0, "bond_A": 1.971, "bader_charge_e": 2.86}, "O": {"coordination": 3.1, "bond_A": 2.134, "bader_charge_e": -1.33}}, "mean_anion_shifts_from_fluorite_A": {"tetragonal_along_a": 0.309, "polar_along_c": 0.122, "antipolar_along_c": 0.108}, "mean_stress_in_the_plane_GPa": -0.7}, "gap_eV": {"r²SCAN+rVV10": 3.74, "HSE06": 4.84}}}, "across the cation planes": {"motion": "The threefold oxygens go on through a plane of cations, by the Pbcm structure. That moves charge the opposite way to the other two routes.", "barrier_meV_per_formula_unit": {"r²SCAN+rVV10": 120.6, "r²SCAN": 134.0, "PBEsol": 124.8, "LDA": 121.6, "HSE06": 154.1}, "polarisation_uC_per_cm2": {"r²SCAN+rVV10": 67.8, "r²SCAN": 69.7, "PBEsol": 67.8, "LDA": 67.6}, "steepest_slope_as_a_field_there_and_back_MV_per_cm": {"r²SCAN+rVV10": [13.2, 12.9], "r²SCAN": [14.2, 13.7], "PBEsol": [14.0, 13.8], "LDA": [14.4, 14.3]}, "reversed_state's_energy_meV_per_formula_unit": {"r²SCAN+rVV10": 1.2, "r²SCAN": 1.3, "PBEsol": 0.8, "LDA": 0.6}, "r²SCAN+rVV10": {"anions'_mean_travel_against_the_cations_A": 0.725, "effective_charge_of_an_anion_over_that_travel_e": -2.01, "images": {"charge_switched_uC_per_cm2": [0.0, 8.1, 18.6, 32.1, 48.3, 66.9, 85.6, 102.2, 116.2, 127.2, 135.5], "energy_meV_per_formula_unit": [0.0, 6.8, 30.0, 68.3, 105.4, 120.3, 106.1, 71.2, 33.0, 8.3, 1.2], "largest_force_left_eV_per_A": 0.05}}, "top": {"r²SCAN+rVV10": {"a_b_c_A": [5.293, 5.097, 5.013], "angles_deg": [90.6, 89.8, 90.0], "volume_per_cation_site_A3": 33.81, "by_element": {"La": {"coordination": 6.9, "bond_A": 2.401, "bader_charge_e": 2.14}, "Zr": {"coordination": 6.3, "bond_A": 2.14, "bader_charge_e": 2.67}, "Nb": {"coordination": 5.7, "bond_A": 2.0, "bader_charge_e": 2.85}, "O": {"coordination": 3.0, "bond_A": 2.125, "bader_charge_e": -1.33}}, "mean_anion_shifts_from_fluorite_A": {"tetragonal_along_a": 0.368, "polar_along_c": 0.621, "antipolar_along_c": 0.622}}, "gap_eV": {"r²SCAN+rVV10": 3.64, "HSE06": 4.68}}}}, "easiest_uniform_route": {"r²SCAN+rVV10": "with the layers changing roles or by the tetragonal structure (within 2 meV)", "PBEsol": "with the layers changing roles or by the tetragonal structure (within 2 meV)", "LDA": "by the tetragonal structure or with the layers changing roles (within 2 meV)", "HSE06": "with the layers changing roles or by the tetragonal structure (within 2 meV)"}, "lowest_free_path_found": {"search": "PET-MAD relaxed 14 paths, towards 3 reversed states. The one that was kept, by its r²SCAN+rVV10 top, began as the route with the layers changing roles, taken as a moving front. It has 2 high summits in PET-MAD, of which r²SCAN+rVV10 refined 1.", "barrier_meV_per_formula_unit": {"r²SCAN+rVV10": 18.1, "r²SCAN": 15.8, "PBEsol": 17.6, "LDA": 15.7, "HSE06": 15.3}, "r²SCAN+rVV10": {"barrier_eV_per_cell": 0.58, "barrier_over_the_lowest_uniform_one": 0.77, "rows_of_oxygen_at_the_top": {"under a fifth of the way": 8, "on their way": 8, "over four fifths of the way": 0}}, "top": {"r²SCAN+rVV10": {"a_b_c_A": [5.293, 5.097, 5.136], "angles_deg": [88.3, 89.9, 90.0], "volume_per_cation_site_A3": 34.63, "by_element": {"La": {"coordination": 7.6, "bond_A": 2.409, "bader_charge_e": 2.16}, "Zr": {"coordination": 6.4, "bond_A": 2.139, "bader_charge_e": 2.69}, "Nb": {"coordination": 5.2, "bond_A": 1.978, "bader_charge_e": 2.86}, "O": {"coordination": 3.1, "bond_A": 2.134, "bader_charge_e": -1.33}}, "mean_anion_shifts_from_fluorite_A": {"tetragonal_along_a": 0.322, "polar_along_c": 0.158, "antipolar_along_c": 0.126}, "mean_stress_in_the_plane_GPa": -0.4}, "gap_eV": {"r²SCAN+rVV10": 3.66, "HSE06": 4.75}}}, "changes": {"from": "ZrO2 with La on 6.25% of the cation sites and Nb on 6.25% of the cation sites, stress-free", "the barrier to uniform reversal by the tetragonal structure, in meV per formula unit": {"r²SCAN+rVV10": 0.6, "PBEsol": 0.3, "HSE06": 0.7, "methods_agree_on_the_sign": "too close to tell", "note": "In the other case the band may not take the lowest way."}, "the barrier to uniform reversal with the layers changing roles, in meV per formula unit": {"r²SCAN+rVV10": -3.0, "HSE06": -2.8, "methods_agree_on_the_sign": "yes among these, but there is no value in r²SCAN"}, "the barrier to uniform reversal across the cation planes, in meV per formula unit": {"r²SCAN+rVV10": 5.0, "r²SCAN": 6.7, "PBEsol": 5.5, "LDA": 4.1, "HSE06": 7.8, "methods_agree_on_the_sign": "yes"}, "the barrier on the lowest free path found, in meV per formula unit": {"r²SCAN+rVV10": -1.0, "PBEsol": -1.7, "LDA": -1.9, "HSE06": -1.5, "methods_agree_on_the_sign": "too close to tell", "note": "The two paths lead to different reversed states, by different routes, which the methods can rank differently. The two paths differ in kind, as only one has its rows in step at its top."}, "the polarisation that reverses by the tetragonal structure, in μC/cm²": {"r²SCAN+rVV10": -0.5, "r²SCAN": -0.3, "PBEsol": -0.5, "LDA": -0.5, "methods_agree_on_the_sign": "too close to tell"}, "the polarisation that reverses across the cation planes, in μC/cm²": {"r²SCAN+rVV10": 0.6, "r²SCAN": 0.5, "PBEsol": 0.5, "LDA": 0.6, "methods_agree_on_the_sign": "yes"}}, "r²SCAN+rVV10_structure_at_the_top_with_the_layers_changing_roles": {"cell_A": [[10.586, 0.0, 0.0], [0.0, 10.195, 0.0], [0.238, 0.076, 10.244]], "fractional_positions": {"La": "0.0046 0.0011 0.0142; 0.5045 0.4961 0.5131", "Zr": "0.0066 0.0028 0.5111; 0.9905 0.2497 0.2632; 0.9953 0.2470 0.7557; 0.0020 0.5007 0.0116; 0.0091 0.5030 0.5104; 0.9931 0.7433 0.2610; 0.9877 0.7426 0.7572; 0.2428 0.0099 0.2580; 0.2416 0.0070 0.7545; 0.2605 0.2440 0.0004; 0.2573 0.2482 0.5097; 0.2392 0.5083 0.7632; 0.2629 0.7532 0.0165; 0.2549 0.7523 0.5094; 0.5087 0.0031 0.0130; 0.5036 0.9978 0.5103; 0.4964 0.2408 0.2607; 0.4943 0.2387 0.7595; 0.5028 0.5028 0.0110; 0.4988 0.7471 0.2556; 0.7421 0.0113 0.2623; 0.7479 0.0015 0.7619; 0.7565 0.2517 0.0102; 0.7603 0.2485 0.5197; 0.7410 0.5084 0.2552; 0.7452 0.5037 0.7611; 0.7571 0.7555 0.0126; 0.7602 0.7445 0.5043", "Nb": "0.2396 0.5052 0.2548; 0.4918 0.7458 0.7610", "O": "0.1482 0.1449 0.1434; 0.1042 0.1390 0.3881; 0.1441 0.1278 0.6312; 0.1222 0.1504 0.8778; 0.0807 0.4014 0.1692; 0.1703 0.3992 0.3993; 0.0983 0.3828 0.6484; 0.1666 0.3982 0.9146; 0.1537 0.6257 0.1387; 0.1034 0.6383 0.3884; 0.1454 0.6305 0.6352; 0.0956 0.6348 0.8872; 0.1126 0.8725 0.1689; 0.1708 0.9001 0.4170; 0.0851 0.8878 0.6606; 0.1772 0.8846 0.9020; 0.3936 0.1317 0.1332; 0.3547 0.0998 0.3920; 0.3946 0.1238 0.6336; 0.3610 0.1042 0.8870; 0.3273 0.3830 0.1503; 0.4021 0.3402 0.3979; 0.3423 0.3678 0.6579; 0.4183 0.3522 0.9100; 0.3981 0.6277 0.1355; 0.3411 0.6138 0.3749; 0.3902 0.6370 0.6524; 0.3488 0.6116 0.8940; 0.3555 0.8797 0.1481; 0.4216 0.8446 0.4131; 0.3397 0.8712 0.6521; 0.4249 0.8489 0.9045; 0.6412 0.1303 0.1341; 0.6009 0.1281 0.3845; 0.6463 0.1161 0.6330; 0.6054 0.1401 0.8897; 0.5802 0.3911 0.1617; 0.6750 0.3776 0.3976; 0.6108 0.3673 0.6668; 0.6675 0.4041 0.9200; 0.6448 0.6289 0.1277; 0.6181 0.6445 0.3767; 0.6491 0.6366 0.6450; 0.5919 0.6417 0.8829; 0.5998 0.8842 0.1529; 0.6679 0.8943 0.4128; 0.5788 0.8781 0.6654; 0.6621 0.8979 0.9105; 0.8805 0.1352 0.1479; 0.8534 0.1121 0.3944; 0.8984 0.1205 0.6376; 0.8501 0.1271 0.8799; 0.8397 0.3756 0.1494; 0.9221 0.3537 0.4172; 0.8494 0.3669 0.6577; 0.9182 0.3596 0.9065; 0.8970 0.6279 0.1332; 0.8585 0.6088 0.3852; 0.8958 0.6180 0.6339; 0.8464 0.6143 0.8895; 0.8451 0.8686 0.1582; 0.9201 0.8543 0.4095; 0.8342 0.8650 0.6480; 0.8968 0.8558 0.8908"}}, "notes_on_the_results": {"doubts": ["In r²SCAN the band with the layers changing roles settled on another way than in r²SCAN+rVV10, so its top (21.6 meV per formula unit) isn't counted as this route's barrier."]}, "run_times": ["tighter r²SCAN+rVV10 relaxations of the phases in our DFT code, 6 runs (96 atoms): 50 to 106 s each on 8 vCPUs (AMD EPYC 9755, Intel Xeon).", "one route's r²SCAN+rVV10 relaxations and elastic bands in our DFT code, with starts and steps from PET-MAD, 3 runs (96 atoms): 832 to 1,063 s each on 8 vCPUs (AMD EPYC 9755).", "a search for paths with PET-MAD, and its r²SCAN+rVV10 saddles in our DFT code, 2 runs (96 atoms): 1,131 to 1,372 s each on 16 vCPUs (AMD EPYC 9755, Intel Xeon 6975P-C).", "r²SCAN+rVV10 single points in our DFT code, with a search for lower electronic states and Bader charges (96 atoms): 1,476 s on 8 vCPUs (AMD EPYC 9755).", "the phases, bands and saddle relaxed again in r²SCAN, in our DFT code, with steps from PET-MAD (96 atoms): 3,393 s on 8 vCPUs (AMD EPYC 9755).", "tighter r²SCAN relaxations of the phases in our DFT code (96 atoms): 386 s on 8 vCPUs (AMD EPYC 9755).", "r²SCAN single points in our DFT code, with a search for lower electronic states (96 atoms): 730 s on 8 vCPUs (AMD EPYC 9755).", "the phases, bands and saddle relaxed again in PBEsol, in our DFT code, with steps from PET-MAD (96 atoms): 1,289 s on 8 vCPUs (AMD EPYC 9755).", "tighter PBEsol relaxations of the phases in our DFT code (96 atoms): 207 s on 8 vCPUs (AMD EPYC 9755).", "PBEsol single points in our DFT code, with a search for lower electronic states (96 atoms): 201 s on 8 vCPUs (AMD EPYC 9755).", "the phases, bands and saddle relaxed again in LDA, in our DFT code, with steps from PET-MAD (96 atoms): 1,362 s on 8 vCPUs (AMD EPYC 9755).", "tighter LDA relaxations of the phases in our DFT code (96 atoms): 214 s on 8 vCPUs (AMD EPYC 9755).", "LDA single points in our DFT code, with a search for lower electronic states (96 atoms): 195 s on 8 vCPUs (AMD EPYC 9755).", "HSE06 single points in our DFT code, with a search for lower electronic states (96 atoms): 66 s on one H100.", "r²SCAN+rVV10 single points in our DFT code, with a search for lower electronic states and Berry phases (96 atoms): 2,199 s on 8 vCPUs (AMD EPYC 9755).", "r²SCAN single points in our DFT code, with a search for lower electronic states and Berry phases (96 atoms): 2,551 s on 8 vCPUs (AMD EPYC 9755).", "PBEsol single points in our DFT code, with a search for lower electronic states and Berry phases (96 atoms): 563 s on 8 vCPUs (AMD EPYC 9755).", "LDA single points in our DFT code, with a search for lower electronic states and Berry phases (96 atoms): 594 s on 8 vCPUs (AMD EPYC 9755)."]}